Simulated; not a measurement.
{"material": "Al₀.₉₃₇₅Ga₀.₀₆₂₅N/Al₀.₅Ga₀.₅N on AlN(0001)", "family": "junctions of wurtzite nitrides and oxides", "design": {"substrate": "AlN", "face": "0001", "first": "Al0.9375Ga0.0625N", "second": "Al0.5Ga0.5N"}, "junction": "Al₀.₉₃₇₅Ga₀.₀₆₂₅N/Al₀.₅Ga₀.₅N on AlN(0001)", "substrate": "AlN", "face": "0001", "method": "VASP. Each layer is strained to the substrate's lattice and relaxed in r²SCAN+rVV10. Its band edges are HSE06's, plus the shift that spin–orbit coupling gives the valence edge in r²SCAN. A superlattice of the two, relaxed in r²SCAN, lines them up. An alloy's conduction edge is the centre of its lowest unfolded valley.", "check_against_measurements": {"summary": "Against ten measured wurtzite junctions, all with GaN or ZnO as one side, changes in the barrier for holes were worse than predicting none. That comes from ScAlN on GaN, which missed a second-hand value (Jin et al., 2020, as quoted by Lonergan et al., 2026) by 0.79 eV. Our DFT code gives the same barrier within 0.01, and the cause is unchecked. Scandium was left out of these rules after that was seen. The other nine missed by 0.07 on average, where their measured barriers average only 0.11 and none is over 0.25, so they miss the bar too. Of four barriers for electrons, two came out at about half the measured value, and one at over twice it. Larger barriers are unchecked, and the gaps weren't scored.", "properties": {"barrier for electrons": {"bar": "missed, with only four measured junctions against the six needed, which were 0.18 eV off on barriers that average 0.33", "least_change_taken_as_resolved": "0.35 eV"}, "barrier for holes": {"bar": "missed, with an error in a change of 0.25 eV, or 0.09 without one junction with scandium, where predicting no change has 0.17 and the bar is half of that", "least_change_taken_as_resolved": "0.35 eV"}}, "failed": {"barrier for holes, counting one junction with scandium, which was then left out of the family": "an error in a change of 0.25 eV, against a bar of 0.09 and 0.17 for predicting no change"}}, "limits": "The atoms are at rest and the interfaces abrupt. Each layer is taken as coherent and uniform, whether or not it could be grown so. This method's gaps are mostly too small, by up to about 0.3 eV in cubic III–V compounds, 0.5 in cubic II–VI ones and 0.9 in ZnO, so it can close a narrow gap that is really open. On this polar face the layers' polarisation gives them fields. The barriers are the steps at the interfaces, without those. An alloy's small cell can split its top valence bands without any strain, which lifts its valence edge. The small cell also mixes the valleys, so the conduction edge can lie 0.3 eV above the cell's lowest level, and is then uncertain by about 0.1. The line-up is the mean over two cuts of the alloy's cell, of which the first is shown.", "definition": "A barrier is the step in energy that a carrier meets in passing from the first layer into the second, as the mean of the superlattice's two interfaces. For electrons it is the second layer's conduction edge less the first's, and for holes the first layer's valence edge less the second's.", "barriers_eV": {"HSE06": {"electrons": -0.681, "holes": -0.424}, "HSE06 with spin–orbit coupling": {"electrons": -0.681, "holes": -0.426}}, "alignment_as_calculated": "of type I, with both carriers in the second layer", "fields_along_0001_in_the_superlattices_layers_MV_per_cm": [2.6, -3.0], "first_layer": {"material": "Al0.9375Ga0.0625N", "cell": "one special quasirandom structure of 32 atoms", "unstrained_a_by_Vegards_law_A": 3.107, "mean_strain_in_plane_percent": -0.16, "strain_along_growth_axis_percent": 0.13, "mean_tensile_stress_in_plane_GPa": -0.7, "mean_bond_lengths_A": {"Al–N": 1.887, "Ga–N": 1.938}, "band_gap_eV": {"HSE06": 5.474, "HSE06 with spin–orbit coupling": 5.474}, "HSE06_valleys_above_conduction_edge_eV": {"Γ": [0.0], "U": [0.77, 0.77, 0.77], "K": [0.87], "M": [1.62, 1.62, 1.62]}, "r2SCAN_splitting_of_top_two_valence_bands_by_strain_and_the_cells_low_symmetry_eV": 0.139, "structure_before_relaxing": {"cell_A": [[6.204, 0.0, 0.0], [-3.102, 5.373, 0.0], [0.0, 0.0, 9.976]], "symbols": ["Al", "N", "Al", "N", "Al", "N", "Al", "N", "Al", "N", "Al", "N", "Al", "N", "Al", "N", "Al", "N", "Al", "N", "Al", "N", "Al", "N", "Al", "N", "Al", "N", "Al", "N", "Ga", "N"], "positions_A": [[-0.0, 1.791, 1.247], [-0.0, 1.791, 3.117], [1.551, 0.895, 3.741], [1.551, 0.895, 0.623], [-0.0, 1.791, 6.235], [-0.0, 1.791, 8.105], [1.551, 0.895, 8.729], [1.551, 0.895, 5.611], [-1.551, 4.477, 1.247], [-1.551, 4.477, 3.117], [-0.0, 3.582, 3.741], [-0.0, 3.582, 0.623], [-1.551, 4.477, 6.235], [-1.551, 4.477, 8.105], [-0.0, 3.582, 8.729], [-0.0, 3.582, 5.611], [3.102, 1.791, 1.247], [3.102, 1.791, 3.117], [4.653, 0.895, 3.741], [4.653, 0.895, 0.623], [3.102, 1.791, 6.235], [3.102, 1.791, 8.105], [4.653, 0.895, 8.729], [4.653, 0.895, 5.611], [1.551, 4.477, 1.247], [1.551, 4.477, 3.117], [3.102, 3.582, 3.741], [3.102, 3.582, 0.623], [1.551, 4.477, 6.235], [1.551, 4.477, 8.105], [3.102, 3.582, 8.729], [3.102, 3.582, 5.611]]}, "structure_after_relaxing": {"cell_A": [[6.204, 0.0, 0.0], [-3.102, 5.373, 0.0], [0.0, 0.0, 9.979]], "symbols": ["Al", "N", "Al", "N", "Al", "N", "Al", "N", "Al", "N", "Al", "N", "Al", "N", "Al", "N", "Al", "N", "Al", "N", "Al", "N", "Al", "N", "Al", "N", "Al", "N", "Al", "N", "Ga", "N"], "positions_A": [[0.0, 1.791, 1.232], [0.0, 1.791, 3.129], [1.549, 0.896, 3.728], [1.552, 0.895, 0.638], [0.0, 1.791, 6.221], [0.0, 1.791, 8.125], [1.551, 0.896, 8.717], [1.548, 0.897, 5.622], [-1.545, 4.481, 1.244], [-1.548, 4.479, 3.139], [0.0, 3.58, 3.728], [-0.0, 3.583, 0.638], [-1.549, 4.479, 6.21], [-1.517, 4.497, 8.103], [-0.0, 3.581, 8.717], [0.0, 3.578, 5.622], [3.102, 1.784, 1.244], [3.102, 1.788, 3.139], [4.655, 0.896, 3.728], [4.652, 0.895, 0.638], [3.102, 1.788, 6.21], [3.102, 1.751, 8.103], [4.653, 0.896, 8.717], [4.656, 0.897, 5.622], [1.545, 4.481, 1.244], [1.548, 4.479, 3.139], [3.102, 3.582, 3.724], [3.102, 3.582, 0.699], [1.549, 4.479, 6.21], [1.517, 4.497, 8.103], [3.102, 3.582, 8.725], [3.102, 3.582, 5.625]]}}, "second_layer": {"material": "Al0.5Ga0.5N", "cell": "one special quasirandom structure of 32 atoms", "unstrained_a_by_Vegards_law_A": 3.142, "mean_strain_in_plane_percent": -1.27, "strain_along_growth_axis_percent": 0.79, "mean_tensile_stress_in_plane_GPa": -6.0, "mean_bond_lengths_A": {"Al–N": 1.881, "Ga–N": 1.932}, "band_gap_eV": {"HSE06": 4.369, "HSE06 with spin–orbit coupling": 4.367}, "HSE06_valleys_above_conduction_edge_eV": {"Γ": [0.0], "U": [1.34, 1.36, 1.35], "K": [1.73], "M": [2.31, 2.36, 2.34]}, "r2SCAN_splitting_of_top_two_valence_bands_by_strain_and_the_cells_low_symmetry_eV": 0.024, "structure_before_relaxing": {"cell_A": [[6.204, 0.0, 0.0], [-3.102, 5.373, 0.0], [0.0, 0.0, 10.23]], "symbols": ["Al", "N", "Al", "N", "Ga", "N", "Ga", "N", "Al", "N", "Al", "N", "Ga", "N", "Ga", "N", "Al", "N", "Ga", "N", "Al", "N", "Ga", "N", "Ga", "N", "Al", "N", "Ga", "N", "Al", "N"], "positions_A": [[-0.0, 1.791, 1.279], [-0.0, 1.791, 3.197], [1.551, 0.895, 3.836], [1.551, 0.895, 0.639], [-0.0, 1.791, 6.394], [-0.0, 1.791, 8.312], [1.551, 0.895, 8.952], [1.551, 0.895, 5.755], [-1.551, 4.477, 1.279], [-1.551, 4.477, 3.197], [-0.0, 3.582, 3.836], [-0.0, 3.582, 0.639], [-1.551, 4.477, 6.394], [-1.551, 4.477, 8.312], [-0.0, 3.582, 8.952], [-0.0, 3.582, 5.755], [3.102, 1.791, 1.279], [3.102, 1.791, 3.197], [4.653, 0.895, 3.836], [4.653, 0.895, 0.639], [3.102, 1.791, 6.394], [3.102, 1.791, 8.312], [4.653, 0.895, 8.952], [4.653, 0.895, 5.755], [1.551, 4.477, 1.279], [1.551, 4.477, 3.197], [3.102, 3.582, 3.836], [3.102, 3.582, 0.639], [1.551, 4.477, 6.394], [1.551, 4.477, 8.312], [3.102, 3.582, 8.952], [3.102, 3.582, 5.755]]}, "structure_after_relaxing": {"cell_A": [[6.204, 0.0, 0.0], [-3.102, 5.373, 0.0], [0.0, 0.0, 10.232]], "symbols": ["Al", "N", "Al", "N", "Ga", "N", "Ga", "N", "Al", "N", "Al", "N", "Ga", "N", "Ga", "N", "Al", "N", "Ga", "N", "Al", "N", "Ga", "N", "Ga", "N", "Al", "N", "Ga", "N", "Al", "N"], "positions_A": [[0.003, 1.789, 1.298], [0.032, 1.808, 3.186], [1.555, 0.896, 3.806], [1.553, 0.894, 0.707], [0.01, 1.792, 6.377], [0.005, 1.792, 8.314], [1.558, 0.897, 8.981], [1.589, 0.913, 5.702], [-1.559, 4.475, 1.295], [-1.557, 4.477, 3.196], [-0.007, 3.581, 3.807], [-0.036, 3.563, 0.695], [-1.553, 4.479, 6.377], [-1.585, 4.462, 8.326], [-0.005, 3.584, 8.981], [-0.002, 3.583, 5.691], [3.099, 1.798, 1.286], [3.068, 1.815, 3.171], [4.648, 0.903, 3.831], [4.652, 0.936, 0.687], [3.093, 1.796, 6.38], [3.095, 1.831, 8.276], [4.644, 0.903, 8.963], [4.618, 0.915, 5.775], [1.561, 4.472, 1.291], [1.556, 4.44, 3.235], [3.109, 3.576, 3.823], [3.141, 3.559, 0.623], [1.554, 4.467, 6.387], [1.583, 4.456, 8.342], [3.106, 3.574, 8.96], [3.105, 3.54, 5.709]]}}, "superlattice_before_relaxing": {"cell_A": [[6.204, 0.0, 0.0], [-3.102, 5.373, 0.0], [0.0, 0.0, 30.316]], "symbols": ["Al", "N", "Al", "N", "Al", "N", "Al", "N", "Al", "N", "Al", "N", "Al", "N", "Al", "N", "Al", "N", "Al", "N", "Al", "N", "Al", "N", "Al", "N", "Al", "N", "Al", "N", "Ga", "N", "Al", "N", "Al", "N", "Al", "N", "Al", "N", "Al", "N", "Al", "N", "Al", "N", "Al", "N", "Al", "N", "Al", "N", "Ga", "N", "Ga", "N", "Al", "N", "Al", "N", "Ga", "N", "Ga", "N", "Al", "N", "Ga", "N", "Al", "N", "Ga", "N", "Ga", "N", "Al", "N", "Ga", "N", "Al", "N", "Al", "N", "Al", "N", "Al", "N", "Al", "N", "Al", "N", "Ga", "N", "Ga", "N", "Al", "N"], "positions_A": [[0.0, 1.791, 1.232], [0.0, 1.791, 3.129], [1.549, 0.896, 3.728], [1.552, 0.895, 0.638], [0.0, 1.791, 6.221], [0.0, 1.791, 8.125], [1.551, 0.896, 8.717], [1.548, 0.897, 5.622], [-1.545, 4.481, 1.244], [-1.548, 4.479, 3.139], [0.0, 3.58, 3.728], [0.0, 3.583, 0.638], [-1.549, 4.479, 6.21], [-1.517, 4.497, 8.103], [0.0, 3.581, 8.717], [0.0, 3.578, 5.622], [3.102, 1.784, 1.244], [3.102, 1.788, 3.139], [4.655, 0.896, 3.728], [4.652, 0.895, 0.638], [3.102, 1.788, 6.21], [3.102, 1.751, 8.103], [4.653, 0.896, 8.717], [4.656, 0.897, 5.622], [1.545, 4.481, 1.244], [1.548, 4.479, 3.139], [3.102, 3.582, 3.724], [3.102, 3.582, 0.699], [1.549, 4.479, 6.21], [1.517, 4.497, 8.103], [3.102, 3.582, 8.725], [3.102, 3.582, 5.625], [0.0, 1.791, 11.211], [0.0, 1.791, 13.108], [1.549, 0.896, 13.707], [1.552, 0.895, 10.617], [-1.545, 4.481, 11.223], [-1.548, 4.479, 13.118], [0.0, 3.58, 13.707], [0.0, 3.583, 10.617], [3.102, 1.784, 11.223], [3.102, 1.788, 13.118], [4.655, 0.896, 13.707], [4.652, 0.895, 10.617], [1.545, 4.481, 11.223], [1.548, 4.479, 13.118], [3.102, 3.582, 13.703], [3.102, 3.582, 10.678], [0.003, 1.789, 16.266], [0.032, 1.808, 18.154], [1.555, 0.896, 18.775], [1.553, 0.894, 15.676], [0.01, 1.792, 21.345], [0.005, 1.792, 23.283], [1.558, 0.897, 23.949], [1.589, 0.913, 20.671], [-1.559, 4.475, 16.264], [-1.557, 4.477, 18.165], [-0.007, 3.581, 18.776], [-0.036, 3.563, 15.664], [-1.553, 4.479, 21.346], [-1.585, 4.462, 23.295], [-0.005, 3.584, 23.95], [-0.002, 3.583, 20.659], [3.099, 1.798, 16.255], [3.068, 1.815, 18.139], [4.648, 0.903, 18.8], [4.652, 0.936, 15.655], [3.093, 1.796, 21.349], [3.095, 1.831, 23.245], [4.644, 0.903, 23.932], [4.618, 0.915, 20.744], [1.561, 4.472, 16.26], [1.556, 4.44, 18.203], [3.109, 3.576, 18.792], [3.141, 3.559, 15.591], [1.554, 4.467, 21.356], [1.583, 4.456, 23.311], [3.106, 3.574, 23.928], [3.105, 3.54, 20.678], [0.003, 1.789, 26.498], [0.032, 1.808, 28.386], [1.555, 0.896, 29.007], [1.553, 0.894, 25.908], [-1.559, 4.475, 26.495], [-1.557, 4.477, 28.397], [-0.007, 3.581, 29.008], [-0.036, 3.563, 25.895], [3.099, 1.798, 26.487], [3.068, 1.815, 28.371], [4.648, 0.903, 29.032], [4.652, 0.936, 25.887], [1.561, 4.472, 26.492], [1.556, 4.44, 28.435], [3.109, 3.576, 29.023], [3.141, 3.559, 25.823]]}, "superlattice_after_relaxing": {"cell_A": [[6.204, 0.0, 0.0], [-3.102, 5.373, 0.0], [0.0, 0.0, 30.316]], "symbols": ["Al", "N", "Al", "N", "Al", "N", "Al", "N", "Al", "N", "Al", "N", "Al", "N", "Al", "N", "Al", "N", "Al", "N", "Al", "N", "Al", "N", "Al", "N", "Al", "N", "Al", "N", "Ga", "N", "Al", "N", "Al", "N", "Al", "N", "Al", "N", "Al", "N", "Al", "N", "Al", "N", "Al", "N", "Al", "N", "Al", "N", "Ga", "N", "Ga", "N", "Al", "N", "Al", "N", "Ga", "N", "Ga", "N", "Al", "N", "Ga", "N", "Al", "N", "Ga", "N", "Ga", "N", "Al", "N", "Ga", "N", "Al", "N", "Al", "N", "Al", "N", "Al", "N", "Al", "N", "Al", "N", "Ga", "N", "Ga", "N", "Al", "N"], "positions_A": [[0.007, 1.794, 1.23], [0.004, 1.792, 3.122], [1.55, 0.895, 3.724], [1.552, 0.896, 0.61], [-0.001, 1.79, 6.22], [-0.0, 1.791, 8.123], [1.551, 0.896, 8.724], [1.549, 0.895, 5.616], [-1.551, 4.478, 1.221], [-1.551, 4.478, 3.12], [-0.0, 3.581, 3.722], [-0.003, 3.58, 0.616], [-1.548, 4.478, 6.214], [-1.516, 4.496, 8.105], [0.001, 3.581, 8.726], [-0.001, 3.58, 5.615], [3.095, 1.794, 1.234], [3.098, 1.792, 3.127], [4.655, 0.895, 3.716], [4.652, 0.898, 0.677], [3.103, 1.787, 6.211], [3.103, 1.751, 8.103], [4.654, 0.895, 8.726], [4.655, 0.896, 5.611], [1.55, 4.469, 1.227], [1.551, 4.473, 3.123], [3.102, 3.582, 3.725], [3.104, 3.579, 0.621], [1.548, 4.479, 6.211], [1.517, 4.497, 8.103], [3.102, 3.581, 8.735], [3.103, 3.582, 5.622], [0.002, 1.79, 11.227], [0.002, 1.789, 13.125], [1.551, 0.894, 13.735], [1.552, 0.895, 10.622], [-1.544, 4.482, 11.237], [-1.547, 4.481, 13.128], [-0.003, 3.58, 13.729], [0.001, 3.582, 10.625], [3.102, 1.782, 11.239], [3.101, 1.785, 13.132], [4.655, 0.899, 13.731], [4.653, 0.894, 10.626], [1.545, 4.481, 11.244], [1.548, 4.479, 13.14], [3.107, 3.581, 13.722], [3.102, 3.582, 10.688], [0.004, 1.791, 16.242], [0.034, 1.809, 18.142], [1.555, 0.896, 18.762], [1.55, 0.893, 15.636], [0.01, 1.792, 21.339], [0.004, 1.792, 23.288], [1.558, 0.897, 23.951], [1.589, 0.914, 20.667], [-1.552, 4.478, 16.246], [-1.553, 4.478, 18.156], [-0.007, 3.58, 18.766], [-0.036, 3.562, 15.62], [-1.554, 4.479, 21.336], [-1.587, 4.462, 23.298], [-0.006, 3.584, 23.949], [-0.002, 3.583, 20.657], [3.099, 1.793, 16.235], [3.068, 1.812, 18.128], [4.648, 0.905, 18.786], [4.655, 0.936, 15.624], [3.093, 1.797, 21.342], [3.095, 1.833, 23.249], [4.643, 0.903, 23.934], [4.617, 0.915, 20.741], [1.553, 4.475, 16.246], [1.553, 4.441, 18.197], [3.109, 3.576, 18.771], [3.14, 3.563, 15.612], [1.556, 4.467, 21.347], [1.583, 4.456, 23.316], [3.105, 3.575, 23.932], [3.105, 3.54, 20.669], [0.003, 1.791, 26.507], [0.034, 1.811, 28.401], [1.551, 0.895, 29.023], [1.553, 0.894, 25.922], [-1.558, 4.475, 26.506], [-1.555, 4.476, 28.417], [-0.007, 3.58, 29.033], [-0.037, 3.563, 25.905], [3.098, 1.799, 26.501], [3.066, 1.816, 28.397], [4.652, 0.903, 29.043], [4.651, 0.937, 25.903], [1.558, 4.472, 26.501], [1.554, 4.437, 28.454], [3.108, 3.579, 29.041], [3.14, 3.559, 25.838]]}, "run_times": ["r²SCAN+rVV10 relaxation of a strained layer in VASP, 2 runs (32 atoms): 509 to 785 s each on 16 vCPUs (AMD EPYC).", "r²SCAN and HSE06 levels of a strained layer in VASP, 2 runs (32 atoms): 854 to 1,440 s each on 16 vCPUs (AMD EPYC).", "r²SCAN levels of a strained layer, without and with spin–orbit coupling, in VASP, 2 runs (32 atoms): 320 to 1,133 s each on 16 vCPUs (AMD EPYC, Intel Xeon).", "r²SCAN relaxation of the superlattice in VASP, 2 runs (96 atoms): 649 to 1,098 s each on 60 vCPUs (AMD EPYC, Intel Xeon)."]}